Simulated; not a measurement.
{"formula": "YInBi", "space_group": "I4/mmm", "property": "Bader charges", "method": {"name": "r²SCAN+rVV10, with Bader's analysis of the density", "program": "our DFT code", "known_error": "In our tests on over 100 crystals, our DFT code's and VASP's mean charges of an element differed by 0.01 e in the median, and by about 0.3 e at most, in perchlorates, where our DFT code's match a calculation with all the electrons."}, "notes": ["A Bader charge is not an oxidation state: in a salt it's usually smaller, and in an alloy it also counts how the atoms share the space.", "Our own script averages the atoms' charges, and gives any maximum of the density on a bond between two like atoms of a non-metal or metalloid to those atoms.", "Electrons between the atoms, as in an electride, count as an atom's unless the density has a maximum there.", "The values leave out spin–orbit coupling."], "structure": {"cell": {"a": 4.596, "c": 15.966}, "sites": [["Y", "4e", 0, 0, 0.14], ["In", "4c", 0, 0.5, 0], ["Bi", "4e", 0, 0, 0.3395]], "relaxed_in": "r²SCAN+rVV10", "starting_structure": "a calculated one from the Alexandria database"}, "values": {"mean_charges_e": {"Y": 1.57, "In": -0.36, "Bi": -1.22}, "mean_basin_volumes_Å3": {"Y": 17.7, "In": 26.0, "Bi": 40.6}}, "ground_state": {"method": "r²SCAN+rVV10", "program": "our DFT code", "energy_above_hull_meV_per_atom": 121, "magnetic_order": "none"}, "run_times": {"this_property": ["Our DFT code, r²SCAN+rVV10 single point with Bader charges (6 atoms, 512 k-points): 16 s on 4 vCPUs (AMD EPYC)."]}}